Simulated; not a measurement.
{"formula": "Cu9Se8", "space_group": "P1", "property": "relaxed structure and formation energy", "method": {"name": "r²SCAN", "program": "dft", "known_error": "On compounds other than oxides and halides in our tests, it missed measured formation enthalpies by 0.06 eV per atom and volumes by 1.6% on average. Its competing phases and elements may have used any of our builds. Put on one zero, their energies agreed within 0.13 meV per atom in nine of ten, but about one magnetic run in fifty ended in another state."}, "notes": ["The hull is built from a list of measured and predicted phases of these elements, in the same method. Most of those were relaxed by a learned potential and then loosely by DFT, which in a few left the potential's cell as it was.", "In our tests the cohesive energies of 22 transition metals missed by 0.4 eV per atom on average, and a compound carries its elements' errors in proportion.", "The states at the Fermi level are averaged over about 0.1 eV.", "A label such as Cu1 counts that element's sites, in the structure's order.", "The formation energy is relative to fcc Cu and trigonal Se."], "values": {"formation_energy_eV_per_atom": -0.18, "energy_above_hull_meV_per_atom": 20, "cohesive_energy_eV_per_atom": 3.43, "band_gap_eV": 0.0, "states_at_fermi_level_per_eV_per_atom": 0.75, "unenhanced_sommerfeld_coefficient_mJ_per_K2_per_mol_of_atoms": 1.76, "density_g_per_cm3": 6.02, "volume_Å3_per_atom": 19.52, "magnetic_order": "none", "dimensions_of_bonding": 3, "is_polar": true, "nearest_neighbours_Å": {"Cu–Se": 2.33}, "neighbours": {"Cu1, Cu2, Cu4 and Cu5": "4 Se at 2.33 to 2.48 Å and 3 Cu at 2.77 to 2.97 Å [CuSe₄ tetrahedron, angles 104 to 114°]", "Cu3, Cu6, Cu7, Cu8 and Cu9": "4 Se at 2.35 to 2.40 Å [CuSe₄ tetrahedron]", "Se1, Se2, Se4, Se5 and Se7": "4 Cu at 2.33 to 2.37 Å", "Se3 and Se8": "5 Cu at 2.36 to 2.48 Å", "Se6": "6 Cu at 2.42 to 2.45 Å"}, "lowest_mixture_of_other_formulas": [{"formula": "CuSe", "space_group": "P-3m1", "share_of_atoms": 0.706, "formation_energy_eV_per_atom": -0.203, "structure_is_from": "our own calculations"}, {"formula": "Cu3Se2", "space_group": "P-42_1m", "share_of_atoms": 0.294, "formation_energy_eV_per_atom": -0.191, "structure_is_from": "the Materials Project"}], "energy_above_that_mixture_meV_per_atom": 20}, "structure": {"cell": {"a": 3.874, "b": 3.884, "c": 25.622, "alpha": 85.76, "beta": 85.59, "gamma": 59.78}, "sites": [["Cu", "1a", 0, 0, 0], ["Cu", "1a", -0.0638, 0.9359, 0.2009], ["Cu", "1a", 0.1228, 0.1229, 0.6358], ["Cu", "1a", 0.2443, 0.2486, 0.265], ["Cu", "1a", 0.3121, 0.3093, 0.0754], ["Cu", "1a", 0.3742, 0.3731, 0.8799], ["Cu", "1a", 0.4964, 0.4988, 0.5135], ["Cu", "1a", 0.7484, 0.7478, 0.7576], ["Cu", "1a", 0.8695, 0.8734, 0.3921], ["Se", "1a", 0.0327, 0.0304, 0.9089], ["Se", "1a", 0.1546, 0.1558, 0.5434], ["Se", "1a", 0.2793, 0.2797, 0.168], ["Se", "1a", 0.4066, 0.405, 0.7871], ["Se", "1a", 0.5279, 0.5309, 0.4208], ["Se", "1a", 0.6558, 0.6542, 0.0389], ["Se", "1a", 0.7811, 0.78, 0.6652], ["Se", "1a", 0.9013, 0.9048, 0.298]], "relaxed_in": "r²SCAN", "before_relaxation": {"source": "a calculated one from the Materials Project", "space_group": "P1", "cell": {"a": 3.855, "b": 3.872, "c": 25.515, "alpha": 85.78, "beta": 85.8, "gamma": 60.2}, "sites": [["Cu", "1a", 0, 0, 0], ["Cu", "1a", 0.0016, 0.9255, 0.1963], ["Cu", "1a", 0.1208, 0.1472, 0.633], ["Cu", "1a", 0.2381, 0.2738, 0.2613], ["Cu", "1a", 0.3117, 0.2998, 0.0728], ["Cu", "1a", 0.3786, 0.3926, 0.8798], ["Cu", "1a", 0.4989, 0.5195, 0.5091], ["Cu", "1a", 0.7484, 0.7744, 0.757], ["Cu", "1a", 0.8725, 0.8966, 0.3874], ["Se", "1a", 0.0357, 0.0466, 0.9085], ["Se", "1a", 0.1552, 0.1746, 0.5402], ["Se", "1a", 0.3374, 0.2741, 0.1646], ["Se", "1a", 0.4054, 0.4285, 0.7865], ["Se", "1a", 0.5301, 0.5516, 0.4163], ["Se", "1a", 0.6583, 0.6505, 0.0371], ["Se", "1a", 0.7778, 0.8017, 0.6638], ["Se", "1a", 0.9001, 0.9253, 0.2934]]}}, "notes_on_the_results": {"notes": ["DFT reaches this structure both by itself and after a learned potential has taken the relaxation's first steps. No distortion of lower symmetry was looked for, except any that an order of spins or orbitals brings, so the crystal may be unstable against one.", "The crystal's structure is within 0.1 Å of space group R3m.", "Through its 4 Se, each Cu shares edges with 0 to 3 Cu, and corners with 10 to 13 Cu (Cu–Se–Cu 104 to 180°).", "Another structure of this formula, one from the Materials Project in space group Cm, is level with the crystal, and has nearly the same volume.", "No lower state came from starting with parallel or opposed spins."]}, "run_times": {"relaxation_and_ground_state": ["The learned potential PET-MAD, first guess at the structure, which DFT may not use (17 atoms): 14 s on 4 vCPUs (AMD EPYC).", "r²SCAN single point, 17 runs: from 32 s (17 atoms, 36 k-points, spin-polarised) to 2.4 min (34 atoms, 60 k-points, spin-polarised, light settings) on 16 vCPUs, summing to 17 min.", "r²SCAN relaxation, 3 runs (17 atoms): from 62 s (56 k-points, 4 steps) to 2.1 min (286 k-points, 4 steps) on 16 vCPUs (Intel Xeon), summing to 5.0 min.", "r²SCAN single point with band energies (17 atoms, 160 k-points, bands at 358 k-points): 2.4 min on 16 vCPUs (Intel Xeon).", "Together these used 6.5 vCPU-hours."]}}